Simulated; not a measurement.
{"formula": "SrHf4Te8", "space_group": "C2/m", "property": "Bader charges", "method": {"name": "r²SCAN+rVV10, with Bader's analysis of the density", "program": "our DFT code", "known_error": "In our tests on over 100 crystals, our DFT code's and VASP's mean charges of an element differed by 0.01 e in the median, and by about 0.3 e at most, in perchlorates, where our DFT code's match a calculation with all the electrons."}, "notes": ["Sites are numbered by element in the order of the structure's list, and are given only where an element's atoms differ by 0.05 e or more.", "A Bader charge is not an oxidation state: in a salt it's usually smaller, and in an alloy it also counts how the atoms share the space.", "Our own script averages the atoms' charges, and gives any maximum of the density on a bond between two like atoms of a non-metal or metalloid to those atoms.", "Electrons between the atoms, as in an electride, count as an atom's unless the density has a maximum there.", "The values leave out spin–orbit coupling."], "structure": {"cell": {"a": 13.856, "b": 8.003, "c": 10.423, "beta": 130.85}, "sites": [["Sr", "2a", 0, 0, 0], ["Hf", "4h", 0, 0.2632, 0.5], ["Hf", "4i", 0.2547, 0, 0.5006], ["Te", "4i", 0.0237, 0, 0.7113], ["Te", "4i", 0.4711, 0, 0.2706], ["Te", "8j", 0.2262, 0.2556, 0.279]], "relaxed_in": "r²SCAN+rVV10", "starting_structure": "a calculated one from the Alexandria database"}, "values": {"mean_charges_e": {"Sr": 1.48, "Hf": 1.75, "Te": -1.06}, "charges_of_unlike_sites_e": {"Te1": -1.08, "Te2": -0.99, "Te3": -1.09}, "mean_basin_volumes_Å3": {"Sr": 20.8, "Hf": 15.2, "Te": 43.9}}, "ground_state": {"method": "r²SCAN+rVV10", "program": "our DFT code", "energy_above_hull_meV_per_atom": 42, "magnetic_order": "none"}, "run_times": {"this_property": ["Our DFT code, r²SCAN+rVV10 single point with Bader charges (13 atoms, 192 k-points): 23 s on 16 vCPUs (AMD EPYC)."]}}